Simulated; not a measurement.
{"material": "amorphous Sb₂₃Si₁₅Se₅₄S₈", "family": "infrared chalcogenide glasses", "design": {"base": "Se", "second": "Sb", "second_percent": 23, "third": "Si", "third_percent": 15, "fourth": "S", "fourth_percent": 8}, "nominal_atomic_percent": {"S": 8.0, "Sb": 23.0, "Se": 54.0, "Si": 15.0}, "method": "A learned potential (a NEP) cooled 6 melts of about 100 atoms (starting temperature 1200 K) at 0.7 K/ps, under 0.3 GPa, and another, PET-MAD, annealed them. r²SCAN+rVV10 then relaxed each glass's atoms and volume at 0 K. The melts were cooled under a load, which was chosen to bring six trial glasses near their measured densities. So fast a quench leaves more disorder than a real glass has, and the composition may really crystallise or unmix. VASP then calculated the cells in r²SCAN+rVV10 at one k-point, without spin. A cell counts as relaxed if no force is over 0.15 eV/Å. A learned potential proposes how the ions follow a strain or a field, and directions in which it slides are pinned. That can leave one cell's modulus a fifth too high. The moduli are Voigt's averages, an upper bound. Neighbours are counted within 0.4 Å of the sum of their covalent radii but not across four-membered rings, and their means are over the atoms. The mean bond length averages each kind of bond's median. The formation energy is from the elements' crystals and molecules, whose runs had their own cutoff and k-meshes, with no correction. The electrons' responses are plain r²SCAN's. The spectrum is of independent electrons on a finer mesh, with the empty bands raised by HSE06's shift. Tauc's line is fitted where α is 100,000 to 400,000 per cm. The index is at 1550 nm, from that spectrum alone. The index leaves out the defects' absorption, below the Tauc gap or under 0.25 eV in r²SCAN. A nearly gapless cell's index can be a fifth from the others'.", "check_against_measurements": {"summary": "Against measurements on chalcogenide films and glasses, this method's mean error, and its root-mean-square error in a change, were: density 3% low and 4% (32 cases, and 1 with no value); Young's modulus 14% low and 20% (32 cases); index 7% high and 11% (18 cases); dielectric constant κ 4% high and 24% (8 cases, and 2 with no value); Tauc gap 22% low and 29% (27 cases). Over amorphous materials of all sorts, they were 1% high and 2% for 50 bond lengths, and 1% high and 13% for 53 coordination numbers. Between like materials the Tauc gap did no better than predicting no change. There were too few cases to judge dielectric constant κ. No formation energy or thermal conductivity was compared.", "properties": {"density": {"bar": "met", "least_change_taken_as_resolved": "10%"}, "Young's modulus": {"bar": "missed, with an error in a change of 20%, against a bar of 13% and 44% for predicting no change", "least_change_taken_as_resolved": "22%"}, "refractive index": {"bar": "missed, with an error in a change of 11%, against a bar of 3.5% and 22% for predicting no change", "least_change_taken_as_resolved": "13%"}, "mean bond length": {"bar": "missed, with an error in a change of 2.7% among films, against a bar of 2% and 22% for predicting no change", "least_change_taken_as_resolved": "4%"}, "mean coordination number": {"bar": "missed, with an error in a change of 13% (15% among films), against a bar of 10% and 69% for predicting no change", "least_change_taken_as_resolved": "17%"}}, "failed": {"Tauc gap, between like materials": "an error in a change of 29%, against a bar of 9% and 24% for predicting no change"}}, "remarks": ["Tauc's line is fitted to the cells' mean r²SCAN spectrum of independent electrons, raised by that much, where α is 100,000 to 400,000 cm⁻¹."], "density_g_per_cm3": {"mean": 4.165, "standard_error": 0.03, "cells": 6}, "youngs_modulus_gpa": {"mean": 14.583, "standard_error": 0.972, "cells": 6}, "refractive_index": {"mean": 2.594, "standard_error": 0.02, "cells": 4}, "static_dielectric_constant": {"mean": 11.819, "standard_error": 0.815, "cells": 4}, "tauc_gap_ev": {"mean": 1.841, "standard_error": 0.065, "cells": 4}, "mean_coordination": {"mean": 2.567, "standard_error": 0.014, "cells": 6}, "mean_bond_length_angstrom": {"mean": 2.454, "standard_error": 0.004, "cells": 6}, "formation_energy_ev_per_atom": {"mean": -0.31, "standard_error": 0.002, "cells": 6}, "reuss_lower_bound_on_youngs_modulus_gpa": 11.565, "neighbours": {"S": {"Sb": {"number": 0.812, "median_distance_angstrom": 2.492}, "Si": {"number": 1.208, "median_distance_angstrom": 2.144}}, "Sb": {"S": {"number": 0.283, "median_distance_angstrom": 2.492}, "Sb": {"number": 0.203, "median_distance_angstrom": 2.947}, "Se": {"number": 2.587, "median_distance_angstrom": 2.623}}, "Se": {"Sb": {"number": 1.102, "median_distance_angstrom": 2.623}, "Si": {"number": 0.932, "median_distance_angstrom": 2.286}}, "Si": {"S": {"number": 0.644, "median_distance_angstrom": 2.144}, "Se": {"number": 3.356, "median_distance_angstrom": 2.286}}}, "spectrum": {"note": "Near and below the gap it includes the defect states that so fast a quench leaves.", "photon_energy_ev": [0.8, 1.3, 1.8, 2.3, 2.8, 3.3, 3.8, 4.3, 4.8], "epsilon_2": [0.0, 0.213, 0.348, 1.609, 3.867, 6.618, 8.226, 8.479, 8.1]}, "notes_on_the_results": {"remarks": ["HSE06's highest filled and lowest empty levels at Γ, which may be a defect's, lie 1.61, 1.75, 1.71, 1.18 eV apart in the cells. It puts the six levels on each side of the gap 0.45 eV further apart, on average, than r²SCAN does.", "The cells' own indices are 2.560, 2.612, 2.643, 2.562, and those cells' mean density is 4.150 g/cm³."]}, "run_times": ["melt and quench on a learned NEP in LAMMPS, and an anneal on PET-MAD-S 1.6, 6 runs (98 to 102 atoms): 1,489 to 1,732 s each on 4 vCPUs (AMD EPYC).", "r²SCAN+rVV10 relaxation in VASP, 6 runs (98 to 102 atoms): 1,494 to 3,577 s each on 16 vCPUs (AMD EPYC).", "r²SCAN response to a field in VASP, 4 runs (98 to 102 atoms): 1,871 to 2,769 s each on 16 vCPUs (AMD EPYC).", "r²SCAN+rVV10 force constants in VASP, 4 runs (98 to 102 atoms): 557 to 1,052 s each on 16 vCPUs (AMD EPYC).", "r²SCAN+rVV10 elastic constants in VASP, 6 runs (98 to 102 atoms): 995 to 1,427 s each on 16 vCPUs (AMD EPYC).", "HSE06 levels in VASP, 4 runs (98 to 102 atoms): 200 to 344 s each on 16 vCPUs (AMD EPYC, Intel Xeon).", "r²SCAN optical spectrum in VASP, 4 runs (98 to 102 atoms): 370 to 1,138 s each on 16 vCPUs (AMD EPYC, Intel Xeon)."]}